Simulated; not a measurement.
{"formula": "Ca2Ti6O11N2", "space_group": "Cm", "property": "spin–orbit splittings at the band edges", "method": {"name": "r²SCAN with spin–orbit coupling", "program": "dft", "known_error": "In our tests on 11 semiconductors with no atom heavier than tellurium, r²SCAN's split-off energies were typically 5% under the measured ones (in Carrier and Wei, arXiv:cond-mat/0403409), while its gaps are usually too narrow, and its spin splittings have had only one test against measurement (Sakano et al., arXiv:1205.3005)."}, "notes": ["The bands, and so the gap, were made self-consistent with spin–orbit coupling, with no atom moved.", "Coordinates of k are in the reciprocal axes of the conventional cell.", "The remaining notes are on the crystal's structure and ground state.", "The gap in r²SCAN is typically 20 to 30% too narrow, by our tests."], "caution": "The crystal's structure or ground state is in some doubt; see the notes after the results.", "values": {"r²SCAN_gap_without_the_coupling_eV": 2.69, "r²SCAN_gap_with_the_coupling_eV": 2.69, "valence_top_at": "Γ", "conduction_bottom_at": "zone-boundary point k = (0, 0, 0.5)", "valence_spin_splitting_meV": 0, "valence_spin_splitting_coefficient_α_eV_Å": "under 0.05", "conduction_spin_splitting_meV": 0, "conduction_spin_splitting_coefficient_α_eV_Å": "under 0.05"}, "structure": {"cell": {"a": 14.866, "b": 3.724, "c": 9.449, "beta": 99.84}, "sites": [["Ca", "2a", 0, 0, 0], ["Ca", "2a", 0.0845, 0, 0.5439], ["Ti", "2a", 0.3082, 0, 0.0567], ["Ti", "2a", 0.3652, 0, 0.3818], ["Ti", "2a", 0.4203, 0, 0.7233], ["Ti", "2a", 0.6567, 0, 0.8847], ["Ti", "2a", 0.6896, 0, 0.2466], ["Ti", "2a", 0.7723, 0, 0.5852], ["O", "2a", 0.1827, 0, 0.925], ["O", "2a", 0.2325, 0, 0.242], ["O", "2a", 0.28, 0, 0.5523], ["O", "2a", 0.3824, 0, 0.9298], ["O", "2a", 0.4084, 0, 0.2163], ["O", "2a", 0.4658, 0, 0.5273], ["O", "2a", 0.5949, 0, 0.103], ["O", "2a", 0.6438, 0, 0.4112], ["O", "2a", 0.6786, 0, 0.6941], ["O", "2a", 0.7757, 0, 0.0641], ["O", "2a", 0.8292, 0, 0.3935], ["N", "2a", 0.5352, 0, 0.8248], ["N", "2a", 0.8809, 0, 0.714]], "relaxed_in": "r²SCAN", "starting_structure": "a calculated one from the Alexandria database"}, "ground_state": {"method": "r²SCAN", "program": "dft", "energy_above_hull_meV_per_atom": 82, "magnetic_order": "none"}, "notes_on_the_results": {"notes": ["Without the coupling, neither edge is a threefold level that lies clear of the other bands, so no split-off energy is given.", "Spins at the valence edge: the band's two branches lie within 1 meV of each other. Near Γ they have no splitting that is linear in k, or one with a coefficient under 0.05 eV Å. The fit gives about 0.005, which is too small to be resolved here.", "Spins at the conduction edge: the band's two branches lie within 1 meV of each other. Near the zone-boundary point k = (0, 0, 0.5) they have no splitting that is linear in k, or one with a coefficient under 0.05 eV Å. The fit gives about 0.006, which is too small to be resolved here.", "The remaining notes are on the crystal's structure and ground state.", "Another structure of this formula, one from the Materials Project in space group Cm too but with its atoms arranged differently, lies 13 meV per atom below the crystal."]}, "run_times": {"this_property": ["r²SCAN+SOC single point with band energies (21 atoms, 48 k-points, with a search for the band edges over many further k-points): 2.1 min on 16 vCPUs (Intel Xeon)."]}}